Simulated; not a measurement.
{"title": "A matched pair for the selective deposition of Mo: MoOCl₄, with BuSH as the inhibitor, on Mo(110) and on SiO₂", "precursor": "MoOCl₄ [tetrachlorooxomolybdenum]", "inhibitor": "BuSH [butanethiol]", "co-reactant": "H₂ [hydrogen]", "series": ["Selective deposition: each precursor, after BuSH [butanethiol], on two surfaces. The first is bare Mo(110), and the second is amorphous SiO₂ with 4.1 OH per nm²", "Selective deposition: MoOCl₄ [tetrachlorooxomolybdenum], after each inhibitor, on two surfaces. The first is bare Mo(110), and the second is amorphous SiO₂ with 4.1 OH per nm²"], "method": "Plane-wave PAW DFT, on periodic slabs. Learned potentials quenched any glass and proposed the poses and paths, and r²SCAN+rVV10 refined the lowest, so it gives the structures, bond lengths and charges. The other functionals' energies are single points on those structures, with hybrids only where the slab has a gap. A lower pose or path may exist, and only a few sorts of first reaction were searched. On a layer those were up to three sorts at what is left of the surface, and one attack on the inhibitor.", "known_errors": "Such calculations failed our test of whether they predict a measured selectivity. A kinetic rule, which we fixed beforehand, turned their energies into a call of growth on one surface, on the other, or with no selectivity. It was right for 22 of 50 published cases (44%), where always saying “no selectivity” is right for 25. Of the 25 selective cases it got 6 and had 3 backwards, and it called 9 of the other 25 selective. Where all the functionals agreed it was right for 19 of 38. On 24 further cases it got 11, as does that same guess. This tests the slabs, the energies and that rule together, and says nothing of any one energy's accuracy. The simpler comparisons of rates that are given here weren't tested themselves, and neither they nor the methods' agreement should be read as a forecast of whether or where a film grows. Each surface is one small, ideal patch, which is taken to stay as it is. A rate is that of the most reactive site that was found, however scarce, so a face with few such sites can seem as reactive as one with many. Steps, grain boundaries, dirt, later reactions, the precursor's decomposition in the gas and the growth of nuclei are left out, so a ratio of first steps' rates isn't a film's selectivity. This method's transition states missed our check against measurements: r²SCAN+rVV10 put 18 of 19, mostly of small molecules on silicon and metals, lower against the gas than experiments do, and was off by 0.38 eV on average (76% of their mean size, or 3.7 decades in a rate at 250 °C), and rev-vdW-DF2 by 0.30 eV (59%). A second check judged r²SCAN+rVV10's mean errors by pass marks that we fixed beforehand. Its measurements are mostly of small molecules, and its desorptions mostly of weakly bound ones, near 200 K. The 55 free-energy barriers to desorption from metals were 22% off, mostly too high, which passes, but is no better than guessing one value for all (rev-vdW-DF2 was 30% off, mostly too low, and misses). Without Au and Ag r²SCAN+rVV10's error is 32%, which would miss. The 31 on bare oxides and graphite were 18% off, which passes (rev-vdW-DF2 was 29% off, and misses). The 20 prefactors of desorption were 1.5 decades off, mostly too high, which only just passes, but is no better than guessing one value for all. The 16 free-energy barriers to a first reaction on metals were 26% off, mostly too low, which misses (rev-vdW-DF2 was 26% off, mostly too low, and misses). The 14 free-energy barriers to a layer's decomposition on metals were 51% off, mostly too high, which misses, and is no better than guessing one value for all (rev-vdW-DF2 was 50% off, and misses). The worst was four times too high, in a perfect layer that left its fragments no free site, and 3 more layers gave no value. The 10 chances that a precursor reacts at a collision were 4.2 decades off, too high in 8, which misses, and is no better than guessing one value for all (rev-vdW-DF2 was 4.0 decades off, too high in 8, and misses). About half of those references are our estimates from the dose that saturates a face, whereas the calculation is for its best site. The 12 chances that H₂ or CH₄ reacts at a collision with a metal were 1.6 decades off, too high in 12, which passes (rev-vdW-DF2 was 1.0 decades off, too high in 10, and passes). The 43 full layers' densities were 27% off, which misses. On metals the outcome was right for 42 of 43 molecules that react on heating, and 18 of 27 that leave whole, which misses. Another 5 of its slowest cases hadn't ended. No rate was checked for a precursor of Mo, Ru or Hf, on a native oxide, or for any precursor on a layer. The SiO₂ slab isn't in its lowest form. The values here count from the slab as it was prepared, unless they say otherwise.", "definitions": "Energies are electronic ones, in eV, with no zero-point term. A binding energy, a top and a reaction energy count from the surface and the molecule apart, and are negative where they lie lower. A reaction's top is its highest saddle, or what stands in for one, and its products may lie higher still. Its barrier is that top above the whole molecule's bound state, as it's given. No barrier was searched between that state and the gas or a path's start, so the desorption barrier is taken as the binding's size. A reaction's values are those of the site where its path was followed, and its product may lie lower at another. A table of the fastest reaction's rates takes each method's own fastest at each temperature. But on a layer each reaction's way in from the gas was followed too, and gives the top where it's the harder step. A layer's loss counts from the intact layer, with any co-reactant apart. It's that of one of the better-held molecules, so a weaker one may go sooner, and the last ones later. A method that has no value for it is given r²SCAN+rVV10's in the fates. Those and the uptakes are a freshly dosed layer's, before any co-reactant. A star marks what is bound to the surface, and ·H a molecule or ligand that has taken up a hydrogen.", "rates": {"about": "Rates are by transition-state theory, from each named method's energies on r²SCAN+rVV10's structures, with a value for each temperature. The spread is the range of the methods' logarithms. rev-vdW-DF2 and optB88-vdW are close kin, so their agreement shows little. Gases are ideal, with their translation, rigid rotation, symmetry number and spin. Calculated vibrations are r²SCAN+rVV10's harmonic ones, of the whole molecule and of the surface's light atoms that it engages. A small imaginary one counts as real, and any under 50 cm⁻¹ is raised to that. Vibrations from the clean face are r²SCAN+rVV10's harmonic ones for the same sort of state without the inhibitor, so they leave out any entropy that crowding takes. Estimated vibrations come from a rule of ours, which turns a gas's rigid motions into soft vibrations and is fitted to calculated ones, so their prefactors are only typical ones. On 919 calculated states, most of them outside that fit, it misses the free energy's thermal part by 12% on average (about 13-fold in a rate at 280 °C), and by far more with bulky ligands, so it's shifted to match a like calculated state where there is one. Every site is taken to cover 0.2 nm², to match the calculated one, to ignore its neighbours and to trap each molecule that strikes it while it's empty. Desorption follows from that by detailed balance. “At once” marks a constant over kT/h, about 10¹³ s⁻¹, where this theory fails and no spread is given. A reaction's rate is how fast an unreacted site is converted for good, if that were its only reaction. A product can fall back until its by-product leaves, or until a further step uses it up, which is assumed to take a second. Only the time that a site spends unreacted is counted, so a rate can exceed that step's. A layer's group that leaves as a molecule counts as lost only once it's in the gas. An H atom that splits off an arriving molecule on a metal is assumed not to return. The rate includes the wait for a molecule, so it can't exceed the collisions, and methods that all reach that limit may still differ on the barrier. Tunnelling, other conformers and a weakly bound molecule's free gliding are left out, so the spread isn't the whole error. These are single steps on an ideal face, and not rates of growth.", "celsius": [250, 400, 550], "pressures_Pa": {"precursor": 10, "inhibitor": 100, "co-reactant": 100}}, "surfaces": {"Mo(110)": {"is": "bare Mo(110)", "work_function_eV": {"r²SCAN+rVV10": 4.74}}, "SiO₂": {"is": "amorphous SiO₂ with 4.1 OH per nm²", "note": "This is one patch of 1.5 nm² of one glass, whose sites differ from each other and from other patches'. It has strained small rings, and hollows about 5 Å deep.", "slab's_band_edges_from_the_vacuum_eV": {"r²SCAN+rVV10": {"highest_filled": -8.15, "lowest_empty": -1.93}, "HSE06-D3(BJ)": {"highest_filled": -9.09, "lowest_empty": -1.75}}}}, "precursor_on_the_clean_surfaces": {"Mo(110)": {"cell": "1.12 nm², 64 atoms before the gas, 3×3 k-points and 540 eV", "doubts": ["Some of these results are doubtful; see the notes after them."], "whole_molecule": "No adsorbed state in which it stays whole is given.", "fastest_reaction_by_r²SCAN+rVV10_at_400_C": {"equation": "MoOCl₄ → MoOCl₃* + Cl*", "doubts": ["Some of these results are doubtful; see the notes after them."], "sort": "scission of its Mo–Cl bond", "bader_charge_of_the_gas's_atoms_at_its_end_e": -2.13, "reaction_energy_eV": {"r²SCAN+rVV10": -7.1, "rev-vdW-DF2": -6.48, "optB88-vdW": -6.42, "spread": "0.68 eV (10%)"}, "vibrations": "calculated", "notes_on_the_results": {"doubts": ["No barrier was found on the path to its product, so its rate is an upper limit."]}}, "other_reactions": [{"equation": "MoOCl₄ → MoCl₄* + O*", "doubts": ["Some of these results are doubtful; see the notes after them."], "r²SCAN+rVV10": {"reaction_energy_eV": -8.04}, "notes_on_the_results": {"doubts": ["Its saddle is DFT's version of a proposed path's top, and wasn't joined to the reactants and the product, so a higher one may lie on the way.", "Its reaction energy is that of a lower form of the product, to which no way was calculated."]}}], "notes_on_the_results": {"doubts": ["No bound state of the whole molecule was found.", "The search for poses also met a reacted state (MoOCl₄ → MoOCl* + Cl* + Cl* + Cl*) at about -8.4 eV in r²SCAN+rVV10, below the bound molecule and every product on the surface that is given. No path to it is given, so the molecule may be held more firmly than these values and rates suggest."]}}, "SiO₂": {"cell": "1.45 nm², 101 atoms before the gas, 1×1 k-points and 540 eV", "whole_molecule": {"held_by": "1 bond between its Mo and the face's O and 1 hydrogen bond between its Cl and the face's H", "shortest_distances_Å": {"its Mo to the face's O": 2.42, "its Cl to the face's H": 2.36}, "its_most_stretched_bond": "Mo–Cl, by 4%", "bader_charge_of_the_bound_molecule_e": -0.02, "binding_energy_eV": {"r²SCAN+rVV10": -0.96, "rev-vdW-DF2": -0.78, "optB88-vdW": -0.95, "HSE06-D3(BJ)": -0.97, "ωB97M-V": -0.99, "spread": "0.21 eV (22%)"}, "vibrations": "calculated", "desorption": {"log10_prefactor_per_second_at_400_C": 17.2, "log10_rate_constant_per_second": {"r²SCAN+rVV10": [9.2, 11.0, 12.1], "rev-vdW-DF2": [10.9, 12.3, 13.2], "optB88-vdW": [9.3, 11.0, 12.1], "HSE06-D3(BJ)": [9.0, 10.9, 12.0], "ωB97M-V": [8.9, 10.7, 11.9], "spread": [2.0, 1.6, 1.3]}}}, "fastest_reaction_by_r²SCAN+rVV10_at_400_C": {"equation": "O–H* + MoOCl₄ → O–MoOCl₃* + HCl", "doubts": ["Some of these results are doubtful; see the notes after them."], "sort": "exchange of its Cl with the face's O–H", "lengths_at_its_top_Å": {"O–Mo, forming": 3.18}, "reaction_energy_with_the_by_product_in_the_gas_eV": {"r²SCAN+rVV10": 0.03, "rev-vdW-DF2": 0.08, "optB88-vdW": -0.03, "HSE06-D3(BJ)": -0.04, "ωB97M-V": -0.06, "spread": "0.14 eV"}, "the_same_with_the_product_settled_to_a_lower_form_which_the_rates_do_not_use_eV": {"r²SCAN+rVV10": -0.5, "rev-vdW-DF2": -0.35, "optB88-vdW": -0.5, "HSE06-D3(BJ)": -0.54, "ωB97M-V": -0.63, "spread": "0.28 eV (56%)"}, "desorption_barrier_of_the_by_product_eV": {"r²SCAN+rVV10": 0.5, "rev-vdW-DF2": 0.4, "optB88-vdW": 0.44, "HSE06-D3(BJ)": 0.42, "ωB97M-V": 0.36, "spread": "0.14 eV (28%)"}, "vibrations": "calculated", "log10_prefactor_per_second_at_400_C": 13.0, "notes_on_the_results": {"doubts": ["Its top is that of an earlier step, on the one way that DFT traced back from its path's start, and another way might be lower."]}}, "other_reactions": [{"equation": "O–H* + MoOCl₄ → O–MoCl₄(OH)*", "doubts": ["Some of these results are doubtful; see the notes after them."], "r²SCAN+rVV10": {"reaction_energy_eV": -0.13}, "notes_on_the_results": {"doubts": ["At 400 °C its product mostly falls back.", "Its product is only a shoulder just past the saddle, and no settled form of it was found."]}}]}}, "inhibitor_on_the_clean_surfaces": {"Mo(110)": {"cell": "1.12 nm², 64 atoms before the gas, 3×3 k-points and 510 eV", "whole_molecule": {"held_by": "2 bonds between its S and the face's Mo", "shortest_distances_Å": {"its S to the face's Mo": 2.42}, "bader_charge_of_the_bound_molecule_e": -0.24, "binding_energy_eV": {"r²SCAN+rVV10": -2.05, "rev-vdW-DF2": -1.85, "optB88-vdW": -1.84, "spread": "0.21 eV (10%)"}, "vibrations": "calculated", "desorption": {"log10_prefactor_per_second_at_400_C": 17.8, "log10_rate_constant_per_second": {"r²SCAN+rVV10": [-0.9, 3.3, 5.9], "rev-vdW-DF2": [1.0, 4.8, 7.1], "optB88-vdW": [1.1, 4.9, 7.2], "spread": [2.0, 1.6, 1.3]}}}, "fastest_reaction_by_r²SCAN+rVV10_at_400_C": {"equation": "BuSH → C₄H₉S* + H*", "sort": "a reaction in which its S–H bond parts", "lengths_at_its_top_Å": {"S–H, parting": 1.41}, "bader_charge_of_the_gas's_atoms_at_its_end_e": -1.1, "vibrations": "calculated and estimated", "log10_prefactor_per_second_at_400_C": 12.4}, "other_reactions": [{"equation": "BuSH → SBu* + H*, by S–H scission"}, {"equation": "BuSH → C₄H₉S* + H*, by C–H scission"}]}, "SiO₂": {"cell": "1.45 nm², 101 atoms before the gas, 1×1 k-points and 540 eV", "whole_molecule": {"held_by": "2 hydrogen bonds between its S and the face's H", "shortest_distances_Å": {"its S to the face's H": 2.17}, "bader_charge_of_the_bound_molecule_e": 0.09, "binding_energy_eV": {"r²SCAN+rVV10": -0.94, "rev-vdW-DF2": -0.9, "optB88-vdW": -1.14, "HSE06-D3(BJ)": -1.03, "ωB97M-V": -0.94, "spread": "0.24 eV (26%)"}, "vibrations": "calculated", "desorption": {"log10_prefactor_per_second_at_400_C": 17.2, "log10_rate_constant_per_second": {"r²SCAN+rVV10": [9.5, 11.2, 12.3], "rev-vdW-DF2": [9.9, 11.6, 12.6], "optB88-vdW": [7.5, 9.7, 11.1], "HSE06-D3(BJ)": [8.6, 10.6, 11.8], "ωB97M-V": [9.5, 11.3, 12.3], "spread": [2.4, 1.9, 1.5]}}}, "fastest_reaction_by_r²SCAN+rVV10_at_400_C": {"equation": "OH* + BuSH → SBu* + H₂O", "sort": "condensation of its S–H with the face's O–H group", "lengths_at_its_top_Å": {"S–H, parting": 1.68, "Si–O, parting": 1.74, "H–O, forming": 1.16, "Si–S, forming": 2.47}, "desorption_barrier_of_the_by_product_eV": {"r²SCAN+rVV10": 0.2, "rev-vdW-DF2": 0.06, "optB88-vdW": 0.13, "HSE06-D3(BJ)": 0.06, "ωB97M-V": 0.17, "spread": "0.14 eV (70%)"}, "vibrations": "calculated", "log10_prefactor_per_second_at_400_C": 11.9}, "other_reactions": [{"equation": "BuSH → SBu* + H*, by S–H scission, opening one of the face's Si–O bonds", "notes_on_the_results": {"doubts": ["At 400 °C its product mostly falls back.", "A path with a saddle 0.12 eV lower was passed over, for its poorer product or its other stages."]}}]}}, "inhibitor_layers": {"Mo(110)": {"form": "a layer of C₄H₉S from BuSH, held by S–Mo bonds (BuSH → C₄H₉S* + ½ H₂)", "molecules_in_the_cell": 9, "molecules_per_nm2": 5.9, "height_Å": 7.8, "bonds_to_the_face": {"S–Mo": {"for_each_molecule": 3.0, "mean_Å": 2.52}}, "share_of_the_face_hidden_from_above": 1.0, "widest_opening_from_above_Å": 0.0, "widest_opening_with_one_missing_Å": 0.5, "energy_of_adding_the_first_eV": {"r²SCAN+rVV10": -3.02, "rev-vdW-DF2": -2.81, "optB88-vdW": -2.8, "spread": "0.22 eV (7%)"}, "loss_by_heat": {"equation": "C₄H₉S* → C₄H₉* + S*", "doubts": ["Some of these results are doubtful; see the notes after them."], "reaction_energy_eV": {"r²SCAN+rVV10": -0.21, "rev-vdW-DF2": -0.24, "optB88-vdW": -0.14, "spread": "0.10 eV (48%)"}, "vibrations": "calculated and estimated", "notes_on_the_results": {"doubts": ["By r²SCAN+rVV10 at 400 °C its product mostly falls back, so its rate of crossing is an upper limit on its decomposing by this path.", "In C₄H₉S* → C₄H₉* + S* nothing was followed to the gas. Its products were reached by no joined path, and may still lie far above their lowest places. So the molecule may decompose nearly as fast as it crosses that top.", "Its reaction energy is that of a lower form of the product, to which no way was calculated.", "The layer is crowded, in that its weakest molecule gains 0.7 eV less than a lone one in r²SCAN+rVV10. Any one molecule's loss can relieve that, so a fast loss may only thin the layer."]}}, "loss_by_H₂": {"equation": "C₄H₉S* + H₂ → BuSH + H*", "doubts": ["Some of these results are doubtful; see the notes after them."], "reaction_energy_with_the_by_product_in_the_gas_eV": {"r²SCAN+rVV10": 1.88, "rev-vdW-DF2": 1.78, "optB88-vdW": 2.0, "spread": "0.22 eV (12%)"}, "vibrations": "calculated", "log10_rate_per_molecule_per_second": {"r²SCAN+rVV10": [-10.2, -4.6, -2.1], "rev-vdW-DF2": [-7.8, -3.8, -1.6], "optB88-vdW": [-9.7, -5.4, -2.9], "spread": [2.4, 1.6, 1.3]}, "notes_on_the_results": {"doubts": ["Its saddle is that of one stage of the reaction, and wasn't joined to the reactants and the product, so a higher one may lie on the way.", "The saddle relaxes back to a split H₂, whose energy is known only in r²SCAN+rVV10. The other methods' rates shift that by their median difference in 35 like losses on this face.", "This is of H₂'s binding. No bound state of the whole molecule was found.", "The layer is crowded, in that its weakest molecule gains 0.7 eV less than a lone one in r²SCAN+rVV10. Any one molecule's loss can relieve that, so a fast loss may only thin the layer."]}}}, "SiO₂": {"form": "a layer of C₄H₉S from BuSH, held by S–Si bonds, in place of some of the face's OH (BuSH + OH* → C₄H₉S* + H₂O)", "molecules_in_the_cell": 5, "molecules_per_nm2": 3.4, "height_Å": 3.5, "bonds_to_the_face": {"S–Si": {"for_each_molecule": 1.0, "mean_Å": 2.11}}, "share_of_the_face_hidden_from_above": 0.94, "widest_opening_from_above_Å": 1.6, "widest_opening_with_one_missing_Å": 2.4, "face's_protons_left_in_the_cell": {"O–H": 1}, "energy_of_adding_the_first_eV": {"r²SCAN+rVV10": 0.24, "rev-vdW-DF2": 0.19, "optB88-vdW": 0.06, "HSE06-D3(BJ)": 0.06, "ωB97M-V": 0.2, "spread": "0.18 eV (75%)"}, "notes_on_the_results": {"doubts": ["By r²SCAN+rVV10 this form wouldn't be taken up in 100 s at 100 Pa and then stay for a second, between 100 and 300 °C, so the layer may not form.", "At 200 °C, with the inhibitor at 100 Pa and what it gives off at 0.1 Pa, this layer's free energy is about 1.7 eV a cell above that of the clean face, by r²SCAN+rVV10 and a lone molecule's thermal terms. So it would fill only with more of the inhibitor, or less of that gas."]}}}, "precursor_on_a_full_layer": {"Mo(110)": {"note": "These take the layer as given, though r²SCAN+rVV10 doesn't show it to stay at 250 or 400 or 550 °C.", "cell": "1.54 nm², with 214 atoms in the slab and its layer, 2×2 k-points and a cutoff of 540 eV", "doubts": ["Some of these results are doubtful; see the notes after them."], "not_searched": ["The products of scission of its Mo–Cl bond didn't keep their bonds as DFT relaxed them."], "whole_molecule": {"held_by": "the charge that it has traded with the surface, with no bond or hydrogen bond, going by distances", "shortest_distances_Å": {"its Mo to an inhibitor's H": 2.73}, "height_of_its_Mo_above_the_undisturbed_layer's_highest_heavy_atom_Å": 2.9, "bader_charge_of_the_bound_molecule_e": -0.8, "binding_energy_eV": {"r²SCAN+rVV10": -2.08, "rev-vdW-DF2": -1.63, "optB88-vdW": -1.83, "spread": "0.45 eV (22%)"}, "vibrations": "estimated", "desorption": {"log10_prefactor_per_second_at_400_C": 16.6, "log10_rate_constant_per_second": {"r²SCAN+rVV10": [-2.1, 2.1, 4.7], "rev-vdW-DF2": [2.2, 5.4, 7.4], "optB88-vdW": [0.3, 4.0, 6.3], "spread": [4.3, 3.3, 2.7]}}}, "note_on_the_rates": "They take the molecule to wait as the bound ion, whose coverage isn't known. An empty site's rate, which is an upper limit, has a log10 of 1.6 at 400 °C in r²SCAN+rVV10.", "notes_on_the_results": {"doubts": ["The whole precursor binds more strongly once it has entered between the inhibitors, which is listed as a reaction.", "The bound precursor is partly or wholly an ion, with no bond to the face or the layer. Such ions repel, so this binding holds only for about one to a cell, and doesn't show that they would fill the sites. No hybrid checked that transfer of charge, which semilocal functionals tend to overstate."]}}, "SiO₂": "It wasn't calculated, since this layer isn't shown to stay at any of these temperatures, by any of the methods."}, "precursor_on_a_layer_with_one_molecule_missing": {"Mo(110)": {"note": "These take the layer as given, though r²SCAN+rVV10 doesn't show it to stay at 250 or 400 or 550 °C.", "cell": "1.54 nm², with 200 atoms in the slab and its layer, 2×2 k-points and a cutoff of 540 eV", "doubts": ["Some of these results are doubtful; see the notes after them."], "not_searched": ["No further reaction was searched, since in the learned potential the precursor reacts freely with the face itself."], "whole_molecule": {"held_by": "bonding of its Mo to the face's Mo, bonding of its O to the face's Mo and bonding of its Cl to the face's Mo", "shortest_distances_Å": {"its O to the face's Mo": 2.06, "its Mo to the face's Mo": 2.55}, "height_of_its_Mo_above_the_undisturbed_layer's_highest_heavy_atom_Å": -4.7, "bader_charge_of_the_bound_molecule_e": -2.46, "binding_energy_eV": {"r²SCAN+rVV10": -5.02, "rev-vdW-DF2": -4.45, "optB88-vdW": -4.39, "spread": "0.63 eV (13%)"}, "vibrations": "estimated", "desorption": {"log10_prefactor_per_second_at_400_C": 17.6, "log10_rate_constant_per_second": {"r²SCAN+rVV10": [-29.6, -19.0, -12.4], "rev-vdW-DF2": [-24.1, -14.8, -8.9], "optB88-vdW": [-23.5, -14.3, -8.5], "spread": [6.1, 4.7, 3.9]}}}, "fastest_reaction_by_r²SCAN+rVV10_at_400_C": {"equation": "MoOCl₄ → MoOCl₃* + Cl*", "doubts": ["Some of these results are doubtful; see the notes after them."], "sort": "scission of its Mo–Cl bond", "lengths_at_its_top_Å": {"Mo–Cl, parting": 2.85}, "reaction_energy_eV": {"r²SCAN+rVV10": -4.94, "rev-vdW-DF2": -4.47, "optB88-vdW": -4.48, "spread": "0.47 eV (10%)"}, "vibrations": "from the clean face and estimated", "log10_prefactor_per_second_at_400_C": 13.2, "notes_on_the_results": {"doubts": ["By r²SCAN+rVV10 at 400 °C its product mostly falls back, so its rate rests on the assumed further step, and would be higher if that is quicker, as when its parts move apart on the metal or one of them desorbs.", "Its saddle wasn't followed down to the reactants and the products.", "The search moved inhibitors by up to 1.8 Å across the face, and the energies include that. No barrier to those moves was calculated, so the layer may block more than this shows."]}}, "notes_on_the_results": {"doubts": ["The search moved inhibitors by up to 1.8 Å across the face, and the energies include that. No barrier to those moves was calculated, so the layer may block more than this shows."]}}, "SiO₂": "It wasn't calculated, since this layer isn't shown to stay at any of these temperatures, by any of the methods."}, "comparison": {"about": "These are calculated steps on ideal slabs, and no forecast of whether or where a film grows, even where the methods agree. A rule that we built on such steps called 22 of 50 published cases of selective deposition rightly (44%), where always saying “no selectivity” gets 25. What follows comes from the same states as the rates above. The precursor's uptake is how often an empty site gains it for at least a second. Where the bound molecule stays that long, every collision is assumed to count, less any that a calculated saddle before that state turns back. Otherwise it's the collisions times the chance of its likeliest reaction that leaves its central atom there. It has a range where a product can fall back or carry that atom off, or where the whole molecule, if it ignored its neighbours, would fill most sites but leaves within a second, as the further step that uses that state up takes a second or no time. Where r²SCAN+rVV10 has a by-product leave within that second, its calculated exit is the further step, and gives no range. By our own criterion the inhibitor stays where a lone molecule takes the layer's form within 100 s at 100 Pa, and then can't return to the gas within a second. A form that loses an H to a metal, or an acidic one to a bare metallic nitride's N or a metal's adsorbed O (whose hop to the metal is assumed), stays instead unless it's over 0.2 eV uphill in free energy, with that H adsorbed or gone as H₂ at 0.1 Pa, and always where we lack the H's energy. The layer is then taken to be complete, unless heat removes one of its molecules, or takes one over the top of a scission on a metal (other than a β hydrogen's), within a second, which may only thin it, and the precursor then has no rate. Nor has it where a form that wouldn't last crosses such a top, or loses one of two fragments other than H, sooner than it returns to the gas. Otherwise, where no form stays the surface is taken to be clean, though a few molecules may still break there, and where only another form does, whose layer wasn't calculated, the precursor has no rate. A layer is full by our own cut-off on what a further molecule gains, and a missing molecule's site is as it was before the inhibitor came. Further bonds, cross-links and reactions of a molecule's leftover ligands are left out, and only a few sorts of loss were searched. A form that has given off a by-product is assumed not to return, though on a hydroxylated oxide it might, by taking a neighbouring OH's proton.", "the_inhibitor's_fate": {"Mo(110)": {"r²SCAN+rVV10": ["thins or decomposes", "thins or decomposes", "thins or decomposes"], "rev-vdW-DF2": ["thins or decomposes", "thins or decomposes", "thins or decomposes"], "optB88-vdW": ["thins or decomposes", "thins or decomposes", "thins or decomposes"]}, "SiO₂": {"r²SCAN+rVV10": ["reacts too slowly to stay", "reacts too slowly to stay", "reacts too slowly to stay"], "rev-vdW-DF2": ["reacts too slowly to stay", "reacts too slowly to stay", "reacts too slowly to stay"], "optB88-vdW": ["reacts too slowly to stay", "reacts too slowly to stay", "reacts too slowly to stay"], "HSE06-D3(BJ)": ["reacts too slowly to stay", "reacts too slowly to stay", "reacts too slowly to stay"], "ωB97M-V": ["reacts too slowly to stay", "reacts too slowly to stay", "reacts too slowly to stay"]}}, "log10_of_the_precursor's_uptake_on_Mo(110)_over_that_on_SiO₂": {"without the inhibitor": {"r²SCAN+rVV10": [2.7, 3.1, 3.3], "rev-vdW-DF2": [3.6, 3.8, 3.8], "optB88-vdW": [2.4, 2.8, 3.0], "spread": [1.2, 1.0, 0.8]}}, "at_400_C": {"without the inhibitor": "By r²SCAN+rVV10, on Mo(110) the precursor is taken up by reacting (MoOCl₄ → MoOCl₃* + Cl*), at about 10^4 s⁻¹. On Mo(110) DFT didn't search for a barrier on the way to that path's start, so the rate may be too high. On SiO₂ the precursor is taken up by reacting (O–H* + MoOCl₄ → O–MoOCl₃* + HCl), at about 10^1 s⁻¹. On SiO₂ that reaction may have an easier way than the one that is given, so the rate may be too low. Its calculated uptake is at least tenfold faster on Mo(110) by all 3 methods. It's over 1 s⁻¹ on both by all 3 methods."}}, "run_times": {"about": "Measured hours of all the calculations that this pair draws on, most of which other records share. A card is a GPU.", "programs": ["dft", "dft", "PET-MAD-S 1.6.0", "simple-dftd3 1.7"], "r²SCAN+rVV10": {"core_hours": 1841.26, "card_hours": 0.03}, "rev-vdW-DF2": {"core_hours": 200.75}, "optB88-vdW": {"core_hours": 204.44}, "HSE06-D3(BJ)": {"core_hours": 1.23, "card_hours": 0.13}, "ωB97M-V": {"core_hours": 4.22, "card_hours": 0.24}, "searches, and other runs": {"core_hours": 664.56, "card_hours": 0.24}}}